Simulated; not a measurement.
{"formula": "BaNbO2N", "space_group": "P4mm", "property": "relaxed structure and formation energy", "method": {"name": "r²SCAN", "program": "dft", "known_error": "On oxides and halides in our tests, it missed measured formation enthalpies by 0.07 eV per atom and volumes by 1% on average. Its competing phases and elements may have used any of our builds. Put on one zero, their energies agreed within 0.13 meV per atom in nine of ten, but about one magnetic run in fifty ended in another state."}, "notes": ["A learned potential took the relaxation's first steps, and DFT finished it. No distortion of lower symmetry was looked for, except any that an order of spins or orbitals brings, so the crystal may be unstable against one.", "The hull is built from a list of measured and predicted phases of these elements, in the same method. Most of those were relaxed by a learned potential and then loosely by DFT, which in a few left the potential's cell as it was.", "In our tests the cohesive energies of 22 transition metals missed by 0.4 eV per atom on average, and a compound carries its elements' errors in proportion.", "The formation energy is relative to bcc Ba, bcc Nb, O₂ molecules and N₂ molecules.", "The gap in r²SCAN is typically 20 to 30% too narrow, by our tests."], "values": {"formation_energy_eV_per_atom": -2.521, "energy_above_hull_meV_per_atom": 25, "cohesive_energy_eV_per_atom": 6.31, "band_gap_eV": 1.83, "gap_is_direct": false, "least_direct_gap_eV": 2.11, "density_g_per_cm3": 6.26, "volume_Å3_per_atom": 14.66, "magnetic_order": "none", "dimensions_of_bonding": 3, "is_polar": true, "nearest_neighbours_Å": {"Nb–N": 1.8, "Nb–O": 2.05, "Ba–O": 2.82}, "neighbours": {"Ba": "8 O (4 at 2.82 and 4 at 3.22 Å) and 4 N at 2.89 Å [BaO₈N₄ cuboctahedron]", "Nb": "1 N at 1.80 Å and 4 O at 2.05 Å [NbNO₄ square pyramid]", "O": "2 Nb at 2.05 Å (162° apart) and 4 Ba (2 at 2.82 and 2 at 3.22 Å)", "N": "1 Nb at 1.80 Å and 4 Ba at 2.89 Å"}, "shortest_distances_of_other_pairs_Å": {"Ba–Nb": 3.6}, "lowest_mixture_of_other_formulas": [{"formula": "Ba5Nb4O15", "space_group": "P-3m1", "share_of_atoms": 0.533, "formation_energy_eV_per_atom": -3.21, "structure_is_from": "the Materials Project"}, {"formula": "BaNb2N4", "space_group": "Pa-3", "share_of_atoms": 0.311, "formation_energy_eV_per_atom": -1.197, "structure_is_from": "the Materials Project"}, {"formula": "Ba2NbO3N", "space_group": "Cmcm", "share_of_atoms": 0.156, "formation_energy_eV_per_atom": -2.657, "structure_is_from": "OQMD"}], "energy_above_that_mixture_meV_per_atom": -23}, "measured": ["Measured on BaNbO2N (perovskite, Pm-3m): band gap 1.7 eV.", "Measured on BaNbO2N (alloy, Pm-3m): band gap 1.8 eV (optical absorption edge)."], "structure": {"cell": {"a": 4.051, "c": 4.468}, "sites": [["Ba", "1a", 0, 0, 0], ["Nb", "1b", 0.5, 0.5, 0.4876], ["O", "2c", 0.5, 0, 0.5597], ["N", "1b", 0.5, 0.5, 0.0855]], "relaxed_in": "r²SCAN", "before_relaxation": {"source": "a calculated one from the Open Quantum Materials Database", "space_group": "P4mm", "cell": {"a": 4.081, "c": 4.462}, "sites": [["Ba", "1a", 0, 0, 0], ["Nb", "1b", 0.5, 0.5, 0.4919], ["O", "2c", 0.5, 0, 0.564], ["N", "1b", 0.5, 0.5, 0.0819]]}}, "notes_on_the_results": {"notes": ["Through its 8 O and 4 N, Ba shares faces with 6 Ba and 4 Nb, edges with 4 Nb, and corners with 12 Ba. Through its 4 O and 1 N, Nb shares faces with 4 Ba, edges with 4 Ba, and corners with 4 Nb (Nb–O–Nb 162°).", "The crystal lies 25 meV per atom above another structure of this formula, one from our own calculations in space group Pmc2_1. That structure has a formation energy of −2.546 eV per atom and 14.4 Å³ per atom, and is listed with 10 atoms in its primitive cell. On its own mesh of k-points, that structure's gap is 2.0 eV in r²SCAN.", "The relaxed crystal is itself among the listed phases, one from OQMD.", "No moments survive from a start with parallel spins.", "The band gap is indirect, from a point near k = (0.43, 0.24, 0) to Γ. The least direct gap lies at Γ. Here k is in the reciprocal axes of the conventional cell."]}, "run_times": {"relaxation_and_ground_state": ["The learned potential PET-MAD, first guess at the structure, which DFT may not use (5 atoms): 11 s on 4 vCPUs (AMD EPYC).", "r²SCAN single point, 2 runs (5 atoms): 7 s (128 k-points, spin-polarised) and 8 s (490 k-points) on 4 vCPUs (AMD EPYC).", "r²SCAN relaxation (5 atoms, 128 k-points, 8 steps): 10 s on 4 vCPUs (AMD EPYC).", "r²SCAN single point with band energies, 2 runs (5 atoms, 128 k-points): 6 s (bands at 13 k-points) and 9 s (bands at 99 k-points) on 4 vCPUs (AMD EPYC).", "Together these used 3.4 vCPU-minutes."]}}